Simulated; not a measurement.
{"material": "amorphous SiO₂/largely crystalline HfO₂ with an oxide layer of 75% Ag and 25% Mo", "family": "dipole layers between amorphous silica and largely crystalline hafnia", "design": {"dopant": "Mo", "codopant": "Ag", "share": 75}, "added_cations_1e14_per_cm2": {"Ag": 5.44, "Mo": 1.81}, "method": "Learned potentials made this structure. NEP89 quenched the two films, and PET-MAD relaxed them, and then, with every mass set to 25 u, melted the middle of the stack at 5000 K, held it at 3200 K for 4.5 ps, cooled it to 1400 K in 9 ps and then to 100 K, and relaxed it. r²SCAN at 500 eV (PAW, Γ point, dipole correction) then relaxed it for up to 12 steps, towards 0.12 eV/Å. Atoms tagged 0 stayed where the potentials put them, and those tagged 2 moved as one body. The undoped stacks' and crystalline oxides' values were calculated beforehand in the DFT code, with the same PAW files. A threshold shift is the vacuum step of a blank, which is the same stack with a layer of HfO₂, less this stack's.", "check_against_measurements": "This method missed its check: for six elements, differences between mean shifts were 0.32 V off, where 0.25 was allowed and predicting no change gives 0.44. That supports a large change's direction, and not its size. The other quantities are unchecked. No measured shift was compared for Ag. No measured shift was compared for Mo.", "limits": "There is no silicon channel, gate metal or fixed charge, and the layer was put at the interface by hand. The potentials have no explicit long-range electrostatics. PET-MAD's energies favour large dipoles more than r²SCAN's do, so it probably exaggerates differences between layers. The slab's free faces can set its gap. The melt's height is fixed by an assumed volume for each oxide, which the added thickness mostly repeats.", "note": "This is one small glass. Its step scatters from glass to glass by 0.6 to 1.2 V, depending on the layer, so only the mean of many is a prediction. A state's shares are as the DFT code divides it among the atoms, and another division would give other shares.", "zero_of_the_shifts": "The blank only adds HfO₂ to HfO₂, which should shift nothing, yet its vacuum step lies 0.26 ± 0.05 V from that of the stack with no layer, for an unknown cause. So the zero of these shifts is unsure by about that much, and those from the blank were mostly more negative than the measured ones.", "threshold_shift_of_all_cells_V": {"mean": -0.892, "standard_error": 0.084, "cells": 124, "mean_from_the_stack_with_no_layer": -0.617}, "r2SCAN": {"vacuum_step_hafnia_less_silica_eV": -1.125, "slab_gap_eV": 1.247, "highest_filled_state_shares": {"O": 0.34, "Si": 0.01, "Hf": 0.02, "Ag": 0.61, "Mo": 0.02}, "lowest_empty_state_shares": {"O": 0.36, "Si": 0.02, "Hf": 0.02, "Ag": 0.02, "Mo": 0.57}, "threshold_shift_V": -0.802, "largest_force_left_eV_per_angstrom": 0.078, "dopants": {"Ag": {"effective_coordination_number": 2.65, "oxygen_bond_angstrom": 2.24, "share_of_its_oxygens_on_Si": 0.5, "share_of_its_oxygens_on_Hf": 0.43}, "Mo": {"effective_coordination_number": 4.29, "oxygen_bond_angstrom": 1.813, "share_of_its_oxygens_on_Si": 0.6, "share_of_its_oxygens_on_Hf": 0.1}}, "Si_O_Si_bridges": 38, "oxygens_on_one_Si": 20, "O_O_bonds": 0}, "structure_from_the_learned_potentials": {"cell_angstrom": [10.5, 10.5, 29.0], "elements": "O O O O Si O O Si Si Si O O Si O O O O Si Si O O O O O Si Si O Si O O O O O Si Si Si O Si Si Si Si O O O O O O Si O O O O O O O O O O Si Si Si O O Si O O Si O O O Si O O O O O Hf O O Hf O O O O Hf O O O O O O O Hf O Hf O Hf O O Hf O O Hf Hf Hf Hf O Hf Hf O O Hf O O Hf O O O O O O Hf Hf O Hf O O O O O Hf Hf Hf O O Hf O Hf O O Hf O O O O Ag O O Ag Mo O Mo O Ag O Ag O O O Ag Ag", "tags": "10110100000110001001000101100101011111111000110110010101111011101001000121111222212212211111221112221112111221121212212121112112121222221221122211111111111111111", "positions_angstrom": [[1.417, 5.575, 10.55], [8.428, 9.501, 7.379], [1.169, 2.613, 9.614], [0.954, 9.579, 12.318], [6.46, 1.243, 5.902], [8.968, 7.762, 11.947], [7.334, 5.438, 5.62], [0.918, 10.482, 6.417], [5.293, 10.36, 8.147], [8.407, 6.592, 6.078], [3.147, 2.494, 5.986], [8.436, 3.737, 16.318], [8.348, 7.221, 10.546], [2.041, 4.934, 5.956], [6.105, 4.55, 7.869], [6.341, 0.931, 7.495], [5.235, 0.116, 9.743], [0.314, 2.493, 8.229], [7.405, 8.448, 8.074], [1.922, 10.316, 9.925], [0.814, 1.424, 7.139], [8.409, 8.034, 5.247], [5.873, 8.886, 7.686], [4.817, 5.218, 10.118], [0.693, 5.272, 6.824], [4.599, 8.692, 12.568], [5.791, 1.565, 12.07], [3.574, 0.929, 6.031], [9.287, 2.164, 8.622], [5.295, 2.724, 9.665], [3.861, 0.274, 7.506], [3.581, 9.766, 11.875], [2.281, 0.068, 5.519], [0.722, 9.516, 9.212], [7.416, 2.452, 16.298], [9.327, 7.373, 18.861], [1.671, 1.462, 15.259], [0.566, 6.501, 9.524], [9.043, 1.143, 9.875], [0.641, 5.744, 15.236], [2.133, 10.353, 11.541], [7.872, 6.982, 7.57], [10.147, 10.115, 5.468], [5.003, 0.852, 5.233], [7.099, 6.249, 10.727], [0.802, 8.051, 9.866], [0.218, 3.897, 7.488], [5.92, 1.437, 10.442], [1.953, 1.453, 11.877], [9.927, 5.966, 6.052], [1.153, 6.205, 8.051], [6.037, 5.156, 12.69], [7.592, 0.254, 5.242], [8.236, 1.175, 16.945], [3.555, 4.084, 7.996], [7.495, 1.144, 10.19], [4.804, 7.334, 11.691], [0.021, 9.147, 14.926], [0.793, 2.341, 11.181], [6.264, 4.364, 6.238], [5.631, 5.96, 11.339], [9.817, 10.253, 9.558], [9.48, 6.302, 9.778], [4.898, 4.13, 8.91], [9.802, 1.694, 11.221], [6.743, 2.852, 5.788], [3.355, 4.049, 6.371], [0.554, 3.663, 12.106], [0.94, 9.397, 7.621], [4.732, 4.597, 5.682], [8.635, 9.6, 5.77], [7.741, 8.448, 9.654], [4.446, 9.536, 21.952], [3.001, 0.753, 20.015], [7.04, 2.314, 14.687], [0.436, 7.463, 19.306], [9.551, 4.232, 17.958], [7.214, 0.79, 23.712], [1.917, 9.535, 21.746], [0.674, 2.537, 23.334], [7.214, 7.792, 23.723], [5.573, 0.194, 14.93], [7.214, 4.285, 23.718], [4.771, 4.291, 23.76], [4.029, 7.59, 18.178], [4.771, 7.785, 23.763], [4.45, 2.539, 21.947], [9.371, 7.963, 17.348], [5.483, 4.053, 19.475], [8.541, 2.948, 19.105], [5.739, 0.766, 19.612], [3.727, 3.852, 15.85], [5.919, 2.537, 23.341], [9.693, 9.536, 21.955], [1.779, 9.779, 19.589], [3.996, 8.455, 14.038], [1.796, 2.597, 19.614], [4.772, 0.789, 23.763], [7.166, 6.045, 21.763], [5.918, 9.536, 23.344], [5.225, 6.152, 17.162], [3.048, 7.813, 20.039], [9.594, 1.066, 18.502], [0.669, 6.037, 23.337], [1.917, 3.091, 16.237], [0.636, 8.577, 16.688], [0.525, 0.975, 20.014], [3.331, 7.787, 22.232], [5.914, 6.038, 23.344], [3.014, 5.791, 18.201], [5.644, 8.471, 18.773], [8.578, 7.789, 22.245], [1.519, 6.888, 12.822], [7.164, 9.538, 21.759], [4.568, 4.314, 17.704], [4.448, 6.039, 21.944], [10.027, 4.291, 23.765], [1.49, 6.96, 15.841], [1.968, 7.79, 23.71], [0.513, 4.365, 19.496], [9.694, 6.04, 21.951], [1.778, 5.89, 19.731], [6.606, 2.505, 19.542], [2.967, 2.876, 17.978], [3.334, 4.288, 22.229], [6.183, 2.812, 17.346], [0.413, 2.482, 17.797], [1.921, 2.54, 21.746], [8.822, 5.856, 18.746], [1.968, 4.284, 23.703], [6.807, 9.639, 19.782], [3.336, 0.787, 22.229], [8.582, 4.289, 22.244], [10.028, 0.788, 23.763], [9.697, 2.541, 21.951], [0.673, 9.535, 23.336], [2.568, 8.914, 17.69], [8.585, 0.788, 22.241], [1.968, 0.785, 23.7], [2.934, 4.236, 20.245], [10.458, 8.138, 13.215], [1.918, 6.044, 21.75], [10.025, 7.785, 23.767], [7.17, 2.543, 21.757], [9.86, 6.333, 14.403], [7.837, 5.761, 13.711], [8.415, 8.166, 19.95], [3.339, 4.662, 12.305], [4.927, 4.363, 14.257], [1.739, 5.151, 12.357], [8.242, 0.177, 13.707], [6.54, 0.552, 13.566], [0.469, 4.699, 16.482], [4.743, 7.07, 15.365], [6.054, 9.464, 12.639], [10.193, 0.891, 14.554], [8.323, 0.543, 19.992], [1.463, 4.693, 14.268], [0.366, 10.079, 18.027], [3.021, 10.304, 14.877], [9.021, 3.25, 13.798]]}, "structure_after_r2SCAN": {"cell_angstrom": [10.5, 10.5, 29.0], "elements": "O O O O Si O O Si Si Si O O Si O O O O Si Si O O O O O Si Si O Si O O O O O Si Si Si O Si Si Si Si O O O O O O Si O O O O O O O O O O Si Si Si O O Si O O Si O O O Si O O O O O Hf O O Hf O O O O Hf O O O O O O O Hf O Hf O Hf O O Hf O O Hf Hf Hf Hf O Hf Hf O O Hf O O Hf O O O O O O Hf Hf O Hf O O O O O Hf Hf Hf O O Hf O Hf O O Hf O O O O Ag O O Ag Mo O Mo O Ag O Ag O O O Ag Ag", "tags": "10110100000110001001000101100101011111111000110110010101111011101001000121111222212212211111221112221112111221121212212121112112121222221221122211111111111111111", "positions_angstrom": [[1.414, 5.605, 10.545], [8.428, 9.501, 7.379], [1.167, 2.617, 9.609], [0.945, 9.582, 12.317], [6.46, 1.243, 5.902], [8.953, 7.769, 11.896], [7.334, 5.438, 5.62], [0.918, 10.482, 6.417], [5.293, 10.36, 8.147], [8.407, 6.592, 6.078], [3.147, 2.494, 5.986], [8.05, 3.668, 16.156], [8.324, 7.191, 10.522], [2.041, 4.934, 5.956], [6.105, 4.55, 7.869], [6.341, 0.931, 7.495], [5.237, 0.102, 9.736], [0.314, 2.493, 8.229], [7.405, 8.448, 8.074], [1.856, 10.354, 9.913], [0.814, 1.424, 7.139], [8.409, 8.034, 5.247], [5.873, 8.886, 7.686], [4.802, 5.206, 10.111], [0.693, 5.272, 6.824], [4.527, 8.665, 12.483], [5.658, 1.539, 12.042], [3.574, 0.929, 6.031], [9.287, 2.164, 8.622], [5.276, 2.715, 9.64], [3.861, 0.274, 7.506], [3.551, 9.768, 11.79], [2.281, 0.068, 5.519], [0.677, 9.525, 9.206], [7.005, 2.404, 16.176], [8.818, 7.256, 18.631], [1.451, 1.377, 15.13], [0.553, 6.508, 9.516], [9.018, 1.145, 9.872], [0.446, 5.682, 15.156], [2.1, 10.374, 11.522], [7.872, 6.982, 7.57], [10.147, 10.115, 5.468], [5.003, 0.852, 5.233], [7.092, 6.204, 10.749], [0.768, 8.061, 9.859], [0.218, 3.897, 7.488], [5.885, 1.436, 10.432], [1.938, 1.467, 11.882], [9.927, 5.966, 6.052], [1.153, 6.205, 8.051], [5.924, 5.19, 12.715], [7.592, 0.254, 5.242], [7.796, 1.112, 16.815], [3.555, 4.084, 7.996], [7.474, 1.184, 10.221], [4.759, 7.336, 11.581], [-0.245, 9.104, 14.848], [0.776, 2.344, 11.171], [6.264, 4.364, 6.238], [5.596, 5.957, 11.328], [9.76, 10.239, 9.539], [9.464, 6.287, 9.749], [4.898, 4.13, 8.91], [9.803, 1.665, 11.212], [6.743, 2.852, 5.788], [3.355, 4.049, 6.371], [0.509, 3.686, 12.044], [0.94, 9.397, 7.621], [4.732, 4.597, 5.682], [8.635, 9.6, 5.77], [7.71, 8.428, 9.653], [3.956, 9.456, 21.792], [2.552, 0.679, 19.86], [6.587, 2.3, 14.585], [-0.043, 7.309, 18.983], [9.152, 4.155, 17.797], [6.725, 0.71, 23.551], [1.427, 9.454, 21.585], [0.185, 2.457, 23.174], [6.725, 7.712, 23.563], [5.373, 0.062, 14.884], [6.724, 4.205, 23.557], [4.282, 4.21, 23.6], [3.558, 7.509, 18.02], [4.281, 7.704, 23.602], [3.96, 2.459, 21.786], [8.846, 7.84, 17.114], [5.076, 3.931, 19.392], [8.14, 2.879, 18.949], [5.291, 0.666, 19.401], [3.435, 3.736, 15.754], [5.43, 2.457, 23.18], [9.203, 9.456, 21.794], [1.333, 9.721, 19.442], [3.869, 8.384, 13.914], [1.349, 2.532, 19.45], [4.283, 0.709, 23.602], [6.676, 5.965, 21.602], [5.428, 9.456, 23.183], [4.821, 6.078, 17.078], [2.534, 7.729, 19.882], [9.162, 1.002, 18.365], [0.18, 5.957, 23.176], [1.601, 3.032, 16.08], [0.187, 8.44, 16.633], [0.075, 0.912, 19.865], [2.842, 7.707, 22.071], [5.424, 5.958, 23.183], [2.591, 5.702, 18.065], [5.149, 8.337, 18.72], [8.089, 7.708, 22.085], [1.504, 6.866, 12.851], [6.674, 9.458, 21.598], [4.172, 4.24, 17.626], [3.959, 5.959, 21.783], [9.537, 4.211, 23.604], [1.241, 6.917, 15.794], [1.478, 7.71, 23.549], [0.069, 4.285, 19.341], [9.205, 5.96, 21.79], [1.328, 5.815, 19.574], [6.202, 2.392, 19.38], [2.561, 2.809, 17.852], [2.845, 4.208, 22.068], [5.787, 2.766, 17.226], [0.003, 2.386, 17.627], [1.432, 2.459, 21.585], [8.311, 5.74, 18.564], [1.478, 4.204, 23.542], [6.352, 9.551, 19.615], [2.847, 0.707, 22.068], [8.093, 4.209, 22.083], [9.538, 0.708, 23.603], [9.207, 2.461, 21.79], [0.183, 9.454, 23.175], [2.119, 8.887, 17.571], [8.095, 0.708, 22.08], [1.478, 0.705, 23.539], [2.478, 4.162, 20.083], [10.427, 8.118, 13.156], [1.429, 5.963, 21.59], [9.536, 7.705, 23.607], [6.68, 2.463, 21.596], [9.732, 6.288, 14.253], [7.732, 5.758, 13.664], [7.98, 8.088, 19.752], [3.286, 4.626, 12.296], [4.76, 4.255, 14.225], [1.69, 5.138, 12.344], [8.071, 0.304, 13.719], [6.345, 0.516, 13.549], [0.125, 4.642, 16.363], [4.525, 6.987, 15.252], [5.983, 9.425, 12.586], [10.009, 0.884, 14.464], [7.854, 0.493, 19.846], [1.342, 4.643, 14.25], [-0.14, 9.952, 17.917], [2.862, 10.226, 14.812], [8.704, 3.19, 13.739]]}, "run_times": ["melt and quench of 2 cells with the learned potential PET-MAD, 64 runs (161 atoms): 1,907 to 6,423 s each on 4 vCPUs (AMD EPYC, Intel Xeon).", "r²SCAN relaxation, 124 runs (161 atoms): 119 to 1,151 s each on 16 vCPUs (AMD EPYC, Intel Xeon).", "HSE06 single point, 4 runs (161 atoms): 482 to 932 s each on 16 vCPUs (AMD EPYC, Intel Xeon)."]}